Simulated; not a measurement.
{"formula": "Ca8Mg2Pt", "space_group": "C2/m", "property": "plasma frequency and Fermi velocity", "method": {"name": "r²SCAN", "program": "The DFT code and BoltzTraP2 26.3.1", "known_error": "In our tests on 28 metals, its plasma frequencies missed the measured ones by 13% in the median and were mostly too high, most of all in the magnets Fe and FeSn, at 1.7 and 2.6 times the measured."}, "notes": ["BoltzTraP2 interpolated the bands from 3740 irreducible k-points. The sums over the Fermi surface are at 300 K, without spin–orbit coupling. The plasma frequency is Drude's, unscreened. All electrons are taken to have one mean free path λ, which isn't calculated. Correlations that make electrons heavier are left out."], "structure": {"cell": {"a": 19.445, "b": 5.695, "c": 7.212, "beta": 110.12}, "sites": [["Ca", "4i", 0.0912, 0, 0.4099], ["Ca", "4i", 0.1391, 0, 0.9515], ["Ca", "4i", 0.2913, 0, 0.7146], ["Ca", "4i", 0.4844, 0, 0.2121], ["Mg", "4i", 0.3186, 0, 0.2749], ["Pt", "2a", 0, 0, 0]], "relaxed_in": "r²SCAN", "starting_structure": "a calculated one from the Alexandria database"}, "values": {"plasma_frequency_eV": 2.95, "rms_fermi_velocity_1e5_m_per_s": 3.33, "resistivity_times_mean_free_path_1e-16_ohm_m2": 20.9, "lowest_plasma_frequency_eV": 2.87, "highest_plasma_frequency_eV": 2.99, "resistivity_times_mean_free_path_along_best_axis_1e-16_ohm_m2": 19.5, "resistivity_times_mean_free_path_along_worst_axis_1e-16_ohm_m2": 22.8}, "ground_state": {"method": "r²SCAN", "program": "dft", "energy_above_hull_meV_per_atom": 59, "magnetic_order": "none"}, "notes_on_the_results": {"notes": ["The plasma frequency is 2.99 eV along b, 2.98 at 3° from a and 2.87 at 3° from the normal to the ab plane, with a root mean square of 2.95. On their own k-mesh, these sums have 1.03 states per eV and atom at the Fermi level.", "The resistivity times λ is 19.5 × 10⁻¹⁶ Ω m² along b, 20.7 along a and 22.8 normal to the ab plane, with a harmonic mean of 20.9."]}, "run_times": {"this_property": ["r²SCAN single point with band energies, 10 runs (11 atoms, 144 k-points): from 13 s (bands at 58 k-points) to 73 s (bands at 1,870 k-points) on 16 vCPUs (AMD EPYC), summing to 5.6 min.", "BoltzTraP2, band interpolation and Boltzmann transport, 4 runs (11 atoms, 9 bands): from 3 s (58 irreducible k-points) to 10 s (1,214 irreducible k-points) on 4 vCPUs (AMD EPYC), summing to 20 s.", "BoltzTraP2, band interpolation and Boltzmann transport (11 atoms, 9 bands, 3,740 irreducible k-points): 2.2 min on 32 vCPUs (AMD EPYC).", "Together these used 2.7 vCPU-hours."]}}